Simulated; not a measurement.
{"formula": "NiInZrSe3", "space_group": "P2_1/m", "property": "electric field gradients and quadrupole couplings", "method": {"name": "r²SCAN", "program": "our DFT code", "known_error": "In our tests on 74 crystals, none a known magnet or with a U, 83 quadrupole couplings lay typically 10% from the measured ones, but small ones can be far off, and in four salts with nearly degenerate d orbitals Fe's Mössbauer splittings were mostly 1.6 to 3 times too large."}, "notes": ["The gradients are for atoms at rest. Vzz is the tensor's principal value of largest size. A coupling is the size of eQVzz/h, for the isotope's tabulated quadrupole moment Q (Stone, IAEA, INDC(NDS)-0833, 2021). A site's number counts its element's sites in the structure's order.", "Spin–orbit coupling is left out, which can move the gradients at and beside In. In our tests it moved some heavy elements' by next to nothing, and Bi's in Bi₂Se₃ by over half.", "The gradient at Ni is less sure than the known error says. In our repeats of gradients over 0.3 × 10²¹ V/m² that passed our other checks, our DFT code's and VASP's sizes differed by over a quarter at 17 of 48 sites of Ni and 12 of 44 of Ir, against 4% of all others.", "The gradients are those of the magnetic state, whose order, uneven filling of the orbitals or slight distortion can give a site a gradient or an asymmetry that the structure's symmetry forbids. Where it makes a site's atoms differ, the largest is given. An NQR line leaves out the hyperfine field of that order, which would split it.", "The remaining notes are on the crystal's structure and ground state.", "Without a U, r²SCAN can turn an insulating sulfide or selenide with moments into a metal, as r²SCAN did GaV₄S₈ in our tests, though most such metals had no gap in HSE06 either."], "caution": "Some of these results are doubtful; see the notes after them.", "values": {"sites": {"Ni": {"Vzz_1e21_V_per_m2": 3.78, "asymmetry": 0.6, "isotope": "61Ni", "quadrupole_coupling_size_MHz": 14.8, "highest_NQR_line_MHz": 7.83}, "In": {"Vzz_1e21_V_per_m2": 2.01, "asymmetry": 0.5, "Vzz_axis": "at 68° to its shortest bond (to Se)", "isotope": "115In", "quadrupole_coupling_size_MHz": 37.6, "highest_NQR_line_MHz": 6.13}, "Zr": {"Vzz_1e21_V_per_m2": -2.52, "asymmetry": 0.32, "isotope": "91Zr", "quadrupole_coupling_size_MHz": 10.7, "highest_NQR_line_MHz": 3.15}, "Se1": {"Vzz_1e21_V_per_m2": 10.5, "asymmetry": 0.44}, "Se2": {"Vzz_1e21_V_per_m2": 5.61, "asymmetry": 0.83}, "Se3": {"Vzz_1e21_V_per_m2": 10.9, "asymmetry": 1.0}}}, "structure": {"cell": {"a": 8.816, "b": 3.788, "c": 9.159, "beta": 111.22}, "sites": [["Ni", "2e", 0.0856, 0.25, 0.0927], ["In", "2e", 0.22, 0.25, 0.7357], ["Zr", "2e", 0.6929, 0.25, 0.6697], ["Se", "2e", 0.1079, 0.25, 0.3638], ["Se", "2e", 0.5373, 0.25, 0.3437], ["Se", "2e", 0.7939, 0.25, 0.9784]], "relaxed_in": "r²SCAN", "starting_structure": "a calculated one from the Alexandria database"}, "ground_state": {"method": "r²SCAN", "program": "our DFT code", "energy_above_hull_meV_per_atom": 91, "magnetic_order": "antiferromagnetic", "kind_of_order_is_decided_in_this_method": false}, "notes_on_the_results": {"notes": ["By Löwdin's projections, In's p orbital along the axis of Vzz holds 0.30 electrons, and the two across it 0.36 each on average. These counts move charge from anions to cations, so they compare only between sites with like neighbours, and to about 0.03 electron. In our tests an imbalance of under 0.2 electron followed the gradient poorly.", "At Ni, Zr, Se1, Se2 and Se3, a coarser mesh of k-points may change the gradient by up to a quarter, or by 0.04 × 10²¹ V/m² where it is small.", "Where the asymmetry is near 1, Vzz's sign and axis say little.", "The remaining notes are on the crystal's structure and ground state.", "The magnetic order is undecided, since the lowest states are too close to rank with confidence. DFT often gives a metal weak moments that the real one lacks, so this one's may not be real."]}, "run_times": {"this_property": ["Our DFT code, r²SCAN single point with electric field gradients, 2 runs (24 atoms, spin-polarised): 5.0 min (168 k-points) and 6.0 min (360 k-points) on 16 vCPUs (Intel Xeon).", "Our DFT code, r²SCAN single point (24 atoms, 160 k-points, spin-polarised): 6.0 min on 16 vCPUs (Intel Xeon).", "Together these used 4.6 vCPU-hours."]}}